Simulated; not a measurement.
{"film": "amorphous In–Ga–Zn oxide (In:Ga:Zn = 3:1:1)", "defect": "one added H", "method": "Plane-wave PAW DFT in VASP 6.6.1, with the potentials In_d, Ga_d_GW, Zn, O and H, at 450 eV, in a periodic amorphous cell of about 72 metal atoms, made self-consistent at the one k-point (¼, ¼, ¼). Each run begins with a rough one in PBEsol, which in a charged cell gives a BRMIX warning, as it starts from neutral atoms. Every run is a single point at a structure that r²SCAN relaxed in our DFT code, in a cell that a learned potential had quenched. A defect's structure is a minimum from a search about one site. It needn't be the lowest there, nor its charge the stable one. The cell has one defect for about 100 O, and a uniform background cancels any charge. Its O are matched to the perfect film's by the least movement, which also names any vacant site, and a distance from the defect is from the nearest of that site and its H. r²SCAN and LAK are meta-GGAs, and HSE06 is a screened hybrid. A shift is a core electron's binding energy, as XPS sees it, less its element's mean in the perfect cell. An initial-state shift has no hole, and is that of the depth of r²SCAN's 1s level, for the metals too. A shift with the hole comes from the cost in total energy of taking an electron from one atom's O 1s, In 3d, Ga 2p or Zn 2p shell and out of the cell, while the valence electrons relax, without spin, and the atoms and the other core electrons are held. That cost less the 1s level's depth is set against its mean over eight O, or two atoms of that metal, drawn at random from the perfect cell, and the difference is added to the initial-state shift. A defect's cell is aligned with the perfect one on the levels of the half of the atoms that lie furthest from the defect. The atoms described are any hydroxyl's O, the nearest metal to any H on metal and, where electrons are trapped, the nearby metal or pair of metals whose spheres gain most s electrons in r²SCAN. Beside an H, those must also match the metals that hold the electrons in our DFT code. If that leaves no O or no metal, the most changed one is added, which is that within 4 Å whose 1s level the defect moves most, up or down. In, Ga and Zn count as bonded to O within 2.65, 2.35 and 2.5 Å, and to H within 2.45, 2.2 and 2.25, and H to O within 1.3.", "film's_making": "The film is modelled by 8 cubic, periodic and stoichiometric cells of 168 atoms, with no surface and no hydrogen of their own. A learned potential cooled each from a melt, at 10 K/ps from 1,900 to 700 K, at no pressure. r²SCAN relaxed the cells to zero pressure, though a cube keeps a shear stress of about 1 GPa, and aged them: it put a vacancy (neutral, and +2) or a proton at each O, or a hydride beside each metal atom, relaxed, undid that and relaxed again, and kept any form that was over 0.04 eV lower with no O–O or metal–metal bond. A wider search can still find lower ones. A sputtered or ALD film isn't made so, and its structure may differ.", "known_errors": "An initial-state shift can have the wrong sign beside a defect: in our first 450 or so defects, r²SCAN's hole added 0.4 to 1.0 eV at a hydroxyl, and took 0.3 to 1.0 eV from a metal with trapped electrons, 0.2 ± 0.1 from a hydride's metal and 0.1 ± 0.2 from an O beside a vacancy. Beside a charged defect that was alone, with no free carriers, the shifts would be roughly 0.2 eV higher for each positive charge and lower for each negative one, which can be 100% of them, and that isn't added. The few drawn atoms leave the zero of the shifts with a hole unsure by about 0.04 eV, or 8% of a shift of 0.5 eV. In five defects' cells, a cutoff of 600 eV or four k-points moved r²SCAN's shifts by at most 0.01 eV, or 2% of their mean size. Between gases, such shifts were within about 5% of those of PySCF with all electrons, though each metal had only two or three gases. No larger cell was tried, and no second code has repeated a film.", "lab_check": "Against hydroxyls' measured O 1s shifts in eight crystalline hydroxides and oxyhydroxides, r²SCAN's were 14% (0.16 eV) off on average, mostly too small, which passes our bar of 25%. LAK's and HSE06's were 12% off. In amorphous InGaZnO₄, ZnGa₂O₄ and ZnAl₂O₄, seven separations of O 1s from a metal's line, less the same in that metal's own oxide, were 92% (0.23 eV) off in r²SCAN, which misses that bar, though the sources themselves scatter by 0.1 to 0.3 eV. The shifts of metal–metal bonds in GaSe and InSe had the right sign and were 33% too small, but are too few for a test. No shift at a vacancy or a hydride was checked.", "series": "XPS shifts: added H atoms in amorphous In–Ga–Zn oxide (In:Ga:Zn = 3:1:1)", "cell": {"name": "cell 1, site 95", "atoms_with_no_defect": "In42 Ga14 Zn14 O98", "side_Å": 13.01, "film's_density_g/cm³": 6.27}, "charge": "−1", "hydrogen_is": "a hydroxyl", "atoms_within_4_Å_of_the_defect_or_described_below,_by_their_numbers_in_this_cell,_xyz_in_Å": "H 168: 0.00 0.00 0.00; O 133: 0.16 -0.91 -0.30; O 145: -1.31 1.29 0.78; Ga 53: -1.41 -1.47 -1.21; O 143: 1.67 1.93 0.71; Zn 60: 1.84 -1.68 -1.05; Ga 42: 0.02 2.34 1.51; Zn 64: -1.37 0.05 2.44; O 118: -1.38 -0.13 -2.50; Zn 69: 2.62 0.30 1.35; O 95: 1.67 -0.89 2.46; O 72: -2.91 -1.48 -0.16; O 144: -1.17 -1.80 2.64; O 115: 3.32 -0.96 -0.02; O 89: -0.19 1.39 3.22; In 39: 1.76 2.87 -1.24; In 3: 1.17 -2.80 1.90; O 84: -0.86 -3.13 -1.73; O 129: -0.14 3.69 -0.55; Ga 48: -0.27 0.83 -3.66; O 120: 1.87 -1.57 -2.99; In 20: -3.36 1.87 0.86", "about_this_form": ["In r²SCAN this form's highest filled level lies over the conduction edge or within 0.3 eV of it, so in a larger cell the band may take its electrons.", "Its H is bonded as at charge +1, and metals nearby trap the two further electrons. Except in Ga-rich films with no In, such forms nearly always lie over their site's form at +1 in HSE06, even with the Fermi level at the conduction edge.", "The film doesn't go back once this defect is undone, so its changes include a lasting rearrangement."], "atoms": [{"line": "O 1s of atom 133", "is": "a hydroxyl's O", "neighbours_(and_how_many_O_each_metal_has)": "Ga at 1.90 Å (4 O), Zn at 2.00 Å (4 O); H at 0.974 Å", "from_the_defect_Å": 0.97, "in_the_perfect_film": "Ga at 1.91 Å (4 O), Zn at 2.01 Å (4 O), Zn at 2.02 Å (4 O), In at 2.47 Å (6 O)", "moved_from_there_Å": 0.61, "initial-state_shift_in_r²SCAN_eV": 0.65, "of_which_the_change_from_the_perfect_film_eV": 0.65, "shift_with_the_hole_eV": {"r²SCAN": 1.49, "LAK": 1.61, "HSE06": 1.46}}, {"line": "In 3d of atom 3", "is": "a metal with a share of the trapped electrons", "neighbours": "O at 2.06, 2.27, 2.27 and 2.65 Å; nearest metal Ga at 2.91 Å", "from_the_defect_Å": 3.59, "in_the_perfect_film": "O at 2.02, 2.05, 2.23, 2.24, 2.32 and 2.47 Å; nearest metal Ga at 2.95 Å", "moved_from_there_Å": 0.53, "s_electrons_gained_in_r²SCAN": 0.2, "initial-state_shift_in_r²SCAN_eV": -0.03, "of_which_the_change_from_the_perfect_film_eV": 0.04, "shift_with_the_hole_eV": {"r²SCAN": -0.79, "LAK": -0.79, "HSE06": -0.88}}], "other_atoms_within_4_Å": {"columns": "the atom (and its neighbours), its distance from the defect in Å, its initial-state shift in r²SCAN, and the change in that from the perfect film, in eV", "rows": ["O 145 (InGaZn) 2.00 -0.27 0.23", "Ga 53 (4 O) 2.37 0.03 0.05", "O 143 (InGaZn2) 2.65 0.59 -0.23", "Zn 60 (4 O) 2.71 0.23 0.38", "Ga 42 (4 O, was 5 O) 2.78 0.03 0.01", "Zn 64 (4 O) 2.80 -0.08 0.09", "O 118 (InGa2) 2.86 0.52 0.09", "Zn 69 (5 O, was 4 O) 2.97 0.26 0.09", "O 95 (In2Zn) 3.11 -0.61 -0.28", "O 72 (InGaZn) 3.27 0.06 0.08", "O 144 (In2GaZn) 3.40 -0.28 -0.16", "O 115 (In2Zn2) 3.45 0.68 0.14", "O 89 (In2GaZn) 3.51 -0.35 0.06", "In 39 (6 O) 3.59 0.61 0.01", "O 84 (InGa2) 3.67 -0.22 0.22", "O 129 (In2Ga, was In2Ga2) 3.73 0.13 -0.04", "Ga 48 (4 O) 3.76 0.49 0.17", "O 120 (InGaZn) 3.86 -0.27 0.03", "In 20 (6 O) 3.94 0.07 0.14"]}, "initial-state_shifts_in_r²SCAN_of_the_cell's_97_O_other_than_a_hydroxyl's": {"mean_change_from_the_perfect_film_of_the_11_within_4_Å_eV": 0.01, "greatest_eV": {"here": 0.94, "at_the_same_sites_in_the_perfect_film": 0.86}, "number_over_+0.8_eV": {"here": 1, "at_the_same_sites_in_the_perfect_film": 3}}, "rough_addition_to_the_shifts_beside_the_defect_if_it_were_alone,_with_no_background_or_free_carriers,_as_a_point_charge_in_the_film's_calculated_static_permittivity_eV": -0.19, "mean_seconds_for_one_hole_on_16_vCPUs,_with_the_last_two_starting_from_r²SCAN's_orbitals": {"the start in PBEsol": 218, "r²SCAN": 379, "LAK": 598, "HSE06": 2515}, "run_times": ["r²SCAN ground state, with core levels and field gradients, in VASP, 2 runs (168 to 169 atoms): 529 to 714 s each on 16 vCPUs (Intel Xeon).", "single points with a core hole in r²SCAN, then LAK, then HSE06, in VASP, 2 runs (169 atoms): 3,354 to 4,070 s each on 16 vCPUs (AMD EPYC, Intel Xeon).", "LAK ground state, with core levels and field gradients, in VASP (169 atoms): 1,057 s on 16 vCPUs (Intel Xeon).", "HSE06 ground state, with core levels and field gradients, in VASP (169 atoms): 3,927 s on 16 vCPUs (Intel Xeon)."]}